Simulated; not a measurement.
{"formula": "CaAg3In2", "space_group": "C2/m", "property": "electric field gradients and quadrupole couplings", "method": {"name": "r²SCAN", "program": "dft", "known_error": "In our tests on 74 crystals, 83 quadrupole couplings of various elements lay typically 10% from the measured ones, and within 25% four times in five, though small ones can be far off."}, "notes": ["The gradients are for atoms at rest. Vzz is the tensor's principal value of largest size. A coupling is the size of eQVzz/h, for the isotope's tabulated quadrupole moment Q (Stone, IAEA, INDC(NDS)-0833, 2021). A site's number counts its element's sites in the structure's order.", "Spin–orbit coupling is left out, which can move the gradients at and beside In. In our tests it moved some heavy elements' by next to nothing, and Bi's in Bi₂Se₃ by over half."], "caution": "Some of these results are doubtful; see the notes after them.", "structure": {"cell": {"a": 17.484, "b": 4.681, "c": 6.607, "beta": 102.59}, "sites": [["Ca", "4i", 0.1172, 0, 0.1494], ["Ag", "4i", 0.0708, 0, 0.6481], ["Ag", "4i", 0.3031, 0, 0.0822], ["Ag", "4i", 0.3695, 0, 0.5063], ["In", "4i", 0.232, 0, 0.6605], ["In", "4i", 0.4827, 0, 0.2134]], "relaxed_in": "r²SCAN", "starting_structure": "a calculated one from the Alexandria database"}, "values": {"sites": {"Ca": {"Vzz_1e21_V_per_m2": 0.96, "asymmetry": 0.09, "isotope": "43Ca", "quadrupole_coupling_size_MHz": 0.946, "highest_NQR_line_MHz": 0.203}, "Ag1": {"Vzz_1e21_V_per_m2": 5.66, "asymmetry": 0.01}, "Ag2": {"Vzz_1e21_V_per_m2": -6.21, "asymmetry": 0.77}, "Ag3": {"Vzz_1e21_V_per_m2": 1.16, "asymmetry": 0.86}, "In1": {"Vzz_1e21_V_per_m2": -8.85, "asymmetry": 0.14, "Vzz_axis": "at 46° to its shortest bond (to Ag)", "isotope": "115In", "quadrupole_coupling_size_MHz": 165, "highest_NQR_line_MHz": 27.5}, "In2": {"Vzz_1e21_V_per_m2": 8.33, "asymmetry": 0.19, "Vzz_axis": "along c", "isotope": "115In", "quadrupole_coupling_size_MHz": 156, "highest_NQR_line_MHz": 25.9}}}, "ground_state": {"method": "r²SCAN", "program": "dft", "energy_above_hull_meV_per_atom": 34, "magnetic_order": "none"}, "notes_on_the_results": {"notes": ["By Löwdin's projections, In1's p orbital along the axis of Vzz holds 0.99 electrons, and the two across it 0.81 each on average; In2's p orbital along the axis of Vzz holds 0.73 electrons, and the two across it 0.95 each on average. These counts move charge from anions to cations, so they compare only between sites with like neighbours, and to about 0.03 electron. In our tests such counts followed large changes of a gradient, but not always those of about 10%.", "At Ca, Ag1, Ag2 and Ag3, a coarser mesh of k-points may change the gradient by up to a quarter, or by 0.04 × 10²¹ V/m² where it is small.", "Where the asymmetry is near 1, Vzz's sign and axis say little."]}, "run_times": {"this_property": ["r²SCAN single point with electric field gradients, 2 runs (12 atoms): 16 s (360 k-points) and 27 s (768 k-points) on 16 vCPUs (AMD EPYC).", "r²SCAN single point (12 atoms, 360 k-points): 24 s on 16 vCPUs (AMD EPYC).", "Together these used 18 vCPU-minutes."]}}